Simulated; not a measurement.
{"formula": "YbPdSn2", "space_group": "Cmcm", "property": "plasma frequency and Fermi velocity", "method": {"name": "r²SCAN", "program": "The DFT code and BoltzTraP2 26.3.1", "known_error": "In our tests on 28 metals, its plasma frequencies missed the measured ones by 13% in the median and were mostly too high, most of all in the magnets Fe and FeSn, at 1.7 and 2.6 times the measured."}, "notes": ["BoltzTraP2 interpolated the bands from 1304 irreducible k-points. The sums over the Fermi surface are at 300 K, without spin–orbit coupling. The plasma frequency is Drude's, unscreened. All electrons are taken to have one mean free path λ, which isn't calculated. Correlations that make electrons heavier are left out.", "The remaining notes are on the crystal's structure and ground state.", "r²SCAN binds trivalent Yb too weakly, by about 0.6 eV for each Yb atom beyond its usual error, and divalent YbCl₂ by 0.4, in our tests against measurement. It also puts Yb's filled 4f levels too high, which narrows the gap of a compound of divalent Yb or closes it."], "caution": "The crystal's structure or ground state is in some doubt; see the notes after the results.", "structure": {"cell": {"a": 4.424, "b": 11.172, "c": 7.342}, "sites": [["Yb", "4c", 0, 0.0727, 0.25], ["Pd", "4c", 0, 0.8019, 0.25], ["Sn", "8f", 0, 0.3613, 0.042]], "relaxed_in": "r²SCAN", "starting_structure": "a measured one from the Crystallography Open Database"}, "values": {"plasma_frequency_eV": 3.88, "rms_fermi_velocity_1e5_m_per_s": 5.26, "resistivity_times_mean_free_path_1e-16_ohm_m2": 17.9, "lowest_plasma_frequency_eV": 3.82, "highest_plasma_frequency_eV": 3.92, "resistivity_times_mean_free_path_along_best_axis_1e-16_ohm_m2": 17.8, "resistivity_times_mean_free_path_along_worst_axis_1e-16_ohm_m2": 18.0}, "ground_state": {"method": "r²SCAN", "program": "dft", "energy_above_hull_meV_per_atom": 0, "magnetic_order": "none"}, "notes_on_the_results": {"notes": ["The plasma frequency is 3.92 eV along b, 3.88 along a and 3.82 along c, with a root mean square of 3.88. On their own k-mesh, these sums have 0.47 states per eV and atom at the Fermi level.", "The resistivity times λ is 17.8 × 10⁻¹⁶ Ω m² along b, 17.8 along c and 18.0 along a, with a harmonic mean of 17.9.", "The remaining notes are on the crystal's structure and ground state.", "Learned potentials relaxed some other structures of this formula and put them higher, and DFT didn't calculate them, so one may still be lower.", "Spin–orbit coupling takes the ground state's density of states at the Fermi level from 0.49 to 1.08 per eV per atom. So large a change may come from a sharp peak, and is then unreliable."]}, "run_times": {"this_property": ["r²SCAN single point with band energies (8 atoms, 240 k-points, bands at 90 k-points): 47 s on 4 vCPUs (AMD EPYC).", "r²SCAN single point with band energies, 7 runs (8 atoms, 240 k-points): from 18 s (bands at 228 k-points) to 40 s (bands at 505 k-points) on 16 vCPUs (AMD EPYC), summing to 3.3 min.", "BoltzTraP2, band interpolation and Boltzmann transport, 4 runs (8 atoms, 19 bands): from 13 s (90 irreducible k-points) to 28 s (1,304 irreducible k-points) on 4 vCPUs (AMD EPYC), summing to 77 s.", "Together these used 62 vCPU-minutes."]}}